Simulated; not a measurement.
{"formula": "LiBSe2", "space_group": "I-42d", "property": "relaxed structure and formation energy", "method": {"name": "r²SCAN", "program": "dft", "known_error": "On compounds other than oxides and halides in our tests, it missed measured formation enthalpies by 0.06 eV per atom and volumes by 1.6% on average. Its competing phases and elements may have used any of our builds. Put on one zero, their energies agreed within 0.13 meV per atom in nine of ten, but about one magnetic run in fifty ended in another state."}, "notes": ["A learned potential took the relaxation's first steps, and DFT finished it. No distortion of lower symmetry was looked for, except any that an order of spins or orbitals brings, so the crystal may be unstable against one.", "The hull is built from a list of measured and predicted phases of these elements, in the same method. Most of those were relaxed by a learned potential and then loosely by DFT, which in a few left the potential's cell as it was.", "The formation energy is relative to bcc Li, α-rhombohedral B and trigonal Se.", "Our list of phases has no other structure of this formula, so none was compared.", "The gap in r²SCAN is typically 20 to 30% too narrow, by our tests."], "values": {"formation_energy_eV_per_atom": -0.664, "energy_above_hull_meV_per_atom": 9, "cohesive_energy_eV_per_atom": 3.87, "band_gap_eV": 2.42, "gap_is_direct": true, "least_direct_gap_eV": 2.42, "density_g_per_cm3": 4.1, "volume_Å3_per_atom": 17.77, "magnetic_order": "none", "dimensions_of_bonding": 3, "is_polar": false, "nearest_neighbours_Å": {"B–Se": 2.08, "Li–Se": 2.54}, "neighbours": {"Li": "4 Se at 2.54 Å [LiSe₄, with angles of 101 and 129°]", "B": "4 Se at 2.08 Å", "Se": "2 B at 2.08 Å (120° apart) and 2 Li at 2.54 Å"}, "shortest_distances_of_other_pairs_Å": {"Li–Li": 3.59}, "lowest_mixture_of_other_formulas": [{"formula": "Li2B2Se5", "space_group": "C2/c", "share_of_atoms": 0.665, "formation_energy_eV_per_atom": -0.613, "structure_is_from": "the Materials Project"}, {"formula": "Li4B9Se9", "space_group": "P-1", "share_of_atoms": 0.25, "formation_energy_eV_per_atom": -0.576, "structure_is_by_analogy": true}, {"formula": "Li2Se", "space_group": "Fm-3m", "share_of_atoms": 0.085, "formation_energy_eV_per_atom": -1.429, "structure_is_from": "the Materials Project"}], "energy_above_that_mixture_meV_per_atom": 9}, "structure": {"cell": {"a": 5.682, "c": 8.809}, "sites": [["Li", "4a", 0, 0, 0], ["B", "4b", 0, 0, 0.5], ["Se", "8d", 0.3167, 0.25, 0.125]], "relaxed_in": "r²SCAN", "before_relaxation": {"source": "a calculated one, made by putting other elements into a structure from the Materials Project or the Crystallography Open Database and relaxing it with the learned potential PET-OMat", "space_group": "I-42d", "cell": {"a": 5.714, "c": 8.853}, "sites": [["Li", "4a", 0, 0, 0], ["B", "4b", 0, 0, 0.5], ["Se", "8d", 0.3173, 0.25, 0.125]]}}, "notes_on_the_results": {"notes": ["Through its 4 Se, Li shares corners with 4 Li (Li–Se–Li 90°) and 8 B. Through its 4 Se, B shares corners with 8 Li and 4 B (B–Se–B 120°).", "The relaxed crystal is itself among the listed phases, one from Alexandria.", "No moments survive from a start with parallel spins.", "The band gap is direct, at Γ."]}, "run_times": {"relaxation_and_ground_state": ["The learned potential PET-MAD, first guess at the structure, which DFT may not use (8 atoms): 10 s on 4 vCPUs (AMD EPYC).", "r²SCAN single point, 2 runs (8 atoms): 5 s (75 k-points, spin-polarised) and 10 s (7×7×7 k-mesh) on 4 vCPUs.", "r²SCAN relaxation (8 atoms, 75 k-points, 5 steps): 5 s on 4 vCPUs (Intel Xeon 6975P-C).", "r²SCAN single point with band energies, 2 runs (8 atoms, 75 k-points): 3 s (bands at 3 k-points) and 6 s (bands at 63 k-points) on 4 vCPUs.", "Together these used 2.6 vCPU-minutes."]}}